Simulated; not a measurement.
{"formula": "Ti4Fe3Rh", "space_group": "P4/mmm", "property": "magnetic ground state among collinear orders", "method": {"name": "r²SCAN", "program": "dft", "known_error": "On metals of V to Ni other than oxides and halides in our tests, it told rightly whether a magnet has a net moment or is an antiferromagnet in 82 of 96, made strong magnets' net moments 14% too large on average, and gave moments to 13 of 22 that have no magnetic order. Its competing phases and elements may have used any of our builds. Put on one zero, their energies agreed within 0.13 meV per atom in nine of ten, but about one magnetic run in fifty ended in another state."}, "notes": ["The moments are spins alone, and a site's is that within a sphere whose radius is about 0.4 of its atom's shortest bond.", "A label such as Ti1 counts that element's sites, in the structure's order.", "The polarisation is averaged over about 0.1 eV.", "Moments that are too large can reverse the polarisation's sign, as they do in iron.", "r²SCAN puts the magnetic metals Cr, Fe and Co too low in energy beside many of their compounds, so one that has been made can seem unstable, most of all where that element is among its competing phases.", "In our tests r²SCAN made most magnetic metals' net moments too large, a few by over half. A weak moment can be several times too large, and even a large one may not be real."], "caution": "Some of these results are doubtful; see the notes after them.", "values": {"magnetic_order": "ferrimagnetic", "kind_of_order_is_decided_in_this_method": true, "net_moment_μB_per_formula_unit": 1.01, "magnetisation_T": 0.11, "site_moments_μB": {"Ti1": -0.7, "Ti2": -0.44, "Fe1": 1.47, "Fe2": 1.48, "Rh": 0.11}, "spin_polarisation_at_fermi_level_percent": 46, "list_of_orders": [{"order": "the ground state's order (spins opposed in all of the Fe1–Ti1 pairs at 2.58 Å, none of the Fe1–Fe1 pairs at 3.00 Å, none of the Fe1–Fe2 pairs at 3.01 Å and none of the Fe2–Fe2 pairs at 6.06 Å)", "energy_meV_per_magnetic_atom": 0}, {"order": "spins opposed in all of the Fe1–Ti1 pairs at 2.58 Å, none of the Fe1–Fe1 pairs at 3.00 Å, none of the Fe1–Fe2 pairs at 3.01 Å and all of the Fe2–Fe2 pairs at 6.06 Å", "energy_meV_per_magnetic_atom": 10.6}, {"order": "spins opposed in all of the Fe1–Ti1 pairs at 2.58 Å, none of the Fe1–Fe1 pairs at 3.00 Å, half of the Fe1–Fe2 pairs at 3.01 Å and all of the Fe2–Fe2 pairs at 6.06 Å (0.6 μB on only half of the Ti)", "energy_meV_per_magnetic_atom": 28}]}, "structure": {"cell": {"a": 2.997, "c": 12.073}, "sites": [["Ti", "2g", 0, 0, 0.1216], ["Ti", "2g", 0, 0, 0.3645], ["Fe", "1c", 0.5, 0.5, 0], ["Fe", "2h", 0.5, 0.5, 0.249], ["Rh", "1d", 0.5, 0.5, 0.5]], "relaxed_in": "r²SCAN", "starting_structure": "a calculated one from the Alexandria database"}, "ground_state": {"method": "r²SCAN", "program": "dft", "energy_above_hull_meV_per_atom": 4}, "notes_on_the_results": {"notes": ["By their coarse meshes of k-points, the list's energies can be several meV off.", "This is the lowest state found from 37 collinear starts. The list's distances and energies, per Fe, are from rougher runs with fewer k-points, on the structure relaxed from parallel spins. Some spins of a parallel start turned over by themselves, so there is no relaxed parallel state to compare with. The list leaves out further states, from +38 up."]}}